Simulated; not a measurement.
{"formula": "SrAu4Si", "space_group": "Cmcm", "property": "band gap", "method": {"name": "HSE06, without phonons or spin–orbit coupling", "program": "dft", "known_error": "In our tests HSE06 closed several narrow gaps, of up to 0.3 eV, and an optical one of 0.75 eV. A zero can also be false where the real crystal has a lower symmetry."}, "values": {"band_gap_eV": 0.0, "band_gap_with_spin_orbit_eV": null}, "structure": {"cell": {"a": 4.508, "b": 20.169, "c": 5.689}, "sites": [["Sr", "4c", 0, 0.3787, 0.25], ["Au", "4a", 0, 0, 0], ["Au", "4c", 0, 0.5549, 0.25], ["Au", "8f", 0, 0.2078, 0.5027], ["Si", "4c", 0, 0.1086, 0.25]], "relaxed_in": "r²SCAN", "starting_structure": "a calculated one from the Alexandria database"}, "ground_state": {"method": "r²SCAN", "program": "dft", "energy_above_hull_meV_per_atom": 61, "band_gap_eV": 0.0, "band_gap_with_spin_orbit_eV": 0.0, "magnetic_order": "none"}, "notes_on_the_results": {"notes": ["HSE06 with spin–orbit coupling wasn't run, since so plain a metal would have no gap with it either."]}, "run_times": {"this_property": ["HSE06 single point with band energies (12 atoms, 72 k-points, bands at 13 k-points): 31 s on 16 vCPUs (AMD EPYC)."]}}